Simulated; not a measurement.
{"step": "CHCO* → CCO* + H*", "face": "Cu(111)", "about": "Part of a network of reactions for the thermal atomic layer deposition of Cu on itself. The slab was cut from the crystal at rev-vdW-DF2's lattice (a = 3.608 Å), and is 6.2 Å thick, with its lowest 50% of atoms held. In rev-vdW-DF2's tests of this slab with Cl, CO and an adatom, a finer k-mesh than the energies' moved an energy of adsorption by up to 0.02 eV (1.4%), a wider cell (where the site was the same) by 0.03 eV (2.2%), and more held layers by 0.04 eV (3.0%), where the percentages are of those energies' mean size.", "method": "Plane-wave PAW DFT in our DFT code. rev-vdW-DF2 made the structures and vibrations, from starts that learned potentials proposed, and r²SCAN+rVV10, optB88-vdW and RPBE are single points on those structures. optB88-vdW is close kin to rev-vdW-DF2, so their agreement shows little, and RPBE has no dispersion, so it binds large fragments too weakly. A star marks what is adsorbed. Each fragment is alone in its cell on a clean face, where a film that grows is crowded and rough. Energies are electronic, with no zero-point energy unless they say so. The slab is Cu64, with its lowest 32 atoms held, in a cell of 0.90 nm² by 22.5 Å, with a dipole correction. Its k-mesh is 2×2 shifted for structures and 4×4 shifted for energies, which are extrapolated from a Gaussian smearing of 0.2 eV. Each energy had a search for lower electronic states. rev-vdW-DF2's also tested for a magnet, and the other methods have spin only where it found one. Wavenumbers are with the slab held still, so by the reduced mass the stretch of a bond to one of its atoms is too low, by up to about half where that atom is much the lighter. Reactants and products are each at their lowest found, and apart, from runs that aren't among those timed here. Atoms count as bonded within 1.22 times the sum of their covalent radii plus 0.1 Å, and hollows of different stacking aren't told apart.", "search": "The learned potential PET-MAD began 18 scans and 40 guesses with the bonds half made, and refined the lowest, which it also tried at 24 other places. Another learned potential climbed from 32 copies of the lowest tops. DFT tried 3 of the lowest paths, and a lower one may exist. Moves between sites and conformers are taken to be faster than the step. One calculator jumped between all these structures, which is the likely cause of any warning on its trajectory's energy.", "known_errors": ["Against 15 barriers of small molecules on Ru, Rh, Ir and NiAl, derived from measurements (three are those of functionals that match molecular beams, one of them RPBE), the mean absolute error was 0.41 eV (46% of the mean size) in rev-vdW-DF2, 0.50 (55%) in r²SCAN+rVV10, 0.35 (39%) in optB88-vdW and 0.16 (18%) in RPBE. On average rev-vdW-DF2 put the 7 from the gas 0.56 eV (77%) too low, the 5 splittings on the surface 0.29 eV (31%) too low and the 3 recombinations 0.28 eV (22%) too high. In rev-vdW-DF2, 29 differences between them of over 0.2 eV (0.87 on average) were 58% off, and 86% had the right sign. So rev-vdW-DF2 missed our pass mark (0.2 eV and 25%, with differences under 50% off and 85% right in sign). RPBE met it. Trends between faces are barely tested. No measured case had a halogen, a precursor or a large ligand, or was on Mo or a silicide.", "A random 162 steps were searched again on PET-MAD alone, about three times as hard and from another seed. In rev-vdW-DF2 its top was over 0.1 eV lower (about 14% of a typical barrier) in 24, and that much higher in 11. Only 10 of the lower ones were converged saddles that lead to the products, and those were at most 0.5 eV lower.", "As a test of the program alone, VASP made r²SCAN+rVV10 single points on the same structures for 1099 steps of smaller fragments without spin. Its barriers differed from our DFT code's by a mean 0.004 eV (0.6% of their mean size), and by at most 0.03."], "outcome": "The top is a saddle that was converged on DFT's forces, with a negative curvature along its mode. DFT relaxations from its two sides gave the structures before and after it. Those could stop at 0.05 eV/Å, so either may be a shelf and no true minimum.", "top_above_the_reactants_eV": {"rev-vdW-DF2": 0.9, "r²SCAN+rVV10": 0.87, "optB88-vdW": 0.99, "RPBE": 0.94, "range": "0.12 eV, 13% of their mean size (0.12 eV without RPBE)"}, "reaction_energy_eV": {"rev-vdW-DF2": -0.02, "r²SCAN+rVV10": -0.14, "optB88-vdW": 0.03, "RPBE": 0.02, "range": "0.17 eV, of values near zero (0.17 eV without RPBE)", "signs": "too near zero to tell"}, "rates": {"about": "By transition-state theory, at kT/h over the highest in free energy of the top and the two sides, with no tunnelling, diffusion or count of equivalent paths. Where two fragments meet, a constant is per site, and is to be multiplied by both coverages. The adsorbate's atoms vibrate harmonically on a rigid slab, with imaginary modes and those under 50 cm⁻¹ raised to that, which understates the entropy of what is loosely bound.", "°C": [200, 300, 400], "forward": {"rev-vdW-DF2_zero_point_change_to_the_top_eV": -0.17, "rev-vdW-DF2_prefactor_over_the_top_at_300_°C_per_s": "4.0e+12", "log10_rate_constant_per_s": {"rev-vdW-DF2": [4.8, 6.2, 7.2], "r²SCAN+rVV10": [5.1, 6.5, 7.4], "optB88-vdW": [3.8, 5.4, 6.5], "RPBE": [4.3, 5.8, 6.9], "range": [1.3, 1.1, 0.9], "range_without_RPBE": [1.3, 1.1, 0.9]}}, "backward": {"rev-vdW-DF2_zero_point_change_to_the_top_eV": -0.08, "rev-vdW-DF2_prefactor_over_the_top_at_300_°C_per_s": "1.3e+13", "log10_rate_constant_per_s": {"rev-vdW-DF2": [4.1, 5.8, 6.9], "r²SCAN+rVV10": [3.1, 5.0, 6.2], "optB88-vdW": [3.7, 5.4, 6.7], "RPBE": [4.0, 5.7, 6.9], "range": [1.0, 0.8, 0.7], "range_without_RPBE": [1.0, 0.8, 0.7]}}}, "in_rev-vdW-DF2": {"apart": {"CHCO*": "C to 2 Cu", "CCO*": "C to 3 Cu", "H*": "H to 3 Cu"}, "along_the_path": {"before": {"eV_against_the_top_on_the_structures_mesh": -0.93, "parting_C1–H2_Å": 1.1, "bonded": "C to 2 Cu"}, "top": {"eV_against_the_top_on_the_structures_mesh": 0.0, "parting_C1–H2_Å": 1.68, "bonded": "C to 3 Cu; H to 3 Cu"}, "after": {"eV_against_the_top_on_the_structures_mesh": -0.74, "parting_C1–H2_Å": 2.89, "bonded": "C to 3 Cu; H to 3 Cu"}}, "at_the_top": {"bonds_to_the_slab_Å": {"C1–Cu(s)": [1.95, 2.02, 2.03], "H2–Cu(s)": [1.74, 1.78, 1.8]}, "own_bonds_Å": {"C1–C3": 1.32, "C3–O4": 1.17}, "bader_charge_e": -0.64, "bader_charges_e": {"C1": -0.33, "H2": -0.06, "C3": 0.81, "O4": -1.06}, "work_function_eV": {"clean": 5.02, "with_it": 5.35}, "d_band_centre_of_the_bonded_atoms_when_clean_eV": -2.44, "largest_move_of_a_slab_atom_Å": 0.13, "wavenumbers_cm-1": "644i 46 60 251 259 383 455 550 572 934 1244 2074", "structure_Å": "C1 0.00 0.00 1.35; H2 -1.41 -0.84 0.97; C3 0.04 0.02 2.66; O4 0.09 0.05 3.84; Cu(s) 1.26 0.73 0.05; Cu(s) -1.41 0.73 0.10; Cu(s) -0.06 -1.59 0.09; Cu(s) -2.67 -1.55 0.01"}}, "run_times": ["a search for a fragment's poses with the learned potential PET-MAD (68 atoms): 314 s on 16 vCPUs (AMD EPYC).", "a search for a step's saddles with the learned potential PET-MAD (68 atoms): 724 s on 16 vCPUs (Intel Xeon).", "rev-vdW-DF2 search for a saddle and its ends in our DFT code, with the learned potential PET-MAD choosing the steps (68 atoms): 1,089 s on 16 vCPUs (AMD EPYC).", "rev-vdW-DF2 relaxation of a slab in our DFT code (64 atoms): 33 s on 16 vCPUs (AMD EPYC).", "rev-vdW-DF2 single point on a slab in our DFT code, with a search for lower electronic states, 3 runs (64 to 68 atoms): 61 to 769 s each on 16 vCPUs (AMD EPYC, Intel Xeon).", "r²SCAN+rVV10 single point on a slab in our DFT code, with a search for lower electronic states, 2 runs (64 to 68 atoms): 156 to 355 s each on 16 vCPUs (AMD EPYC, Intel Xeon).", "optB88-vdW single point on a slab in our DFT code, with a search for lower electronic states, 2 runs (64 to 68 atoms): 51 to 66 s each on 16 vCPUs (AMD EPYC).", "RPBE single point on a slab in our DFT code, with a search for lower electronic states, 2 runs (64 to 68 atoms): 42 to 70 s each on 16 vCPUs (AMD EPYC, Intel Xeon).", "searches for saddles and their ends with a learned potential, and not DFT (68 atoms): 16 s on one shared H100.", "rev-vdW-DF2 force constants of an adsorbate by finite differences in our DFT code (68 atoms): 378 s on 16 vCPUs (AMD EPYC)."]}